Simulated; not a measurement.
{"molecule": "B(NH3)", "what": "The cross section and rate for the ionisation of ammineboron by electrons, with its polarisability, in the gas", "formula": "H3BN", "ligands": {"NH3": "ammine"}, "about": "Each species is calculated as one molecule in vacuum, in its lowest form found. Molecules are chosen to fill series, and some have never been made.", "series": ["The ions of M(NH3), in the gas", "The ions of BL (L neutral), in the gas", "The ions of BHₙ(NH3), in the gas", "The ions of BMeₙ(NH3), in the gas", "The ions of BFₙ(NH3), in the gas", "The ions of BClₙ(NH3), in the gas"], "method": {"structure": "The lowest form found of the neutral, a doublet, from starts that the learned potential OrbMol-v2 proposed. It was relaxed in ωB97X-D3(BJ), in PySCF.", "cross_section": "The binary-encounter-Bethe (BEB) model of Kim and Rudd (Phys. Rev. A 50, 3954), a formula with no fitted constant, on the binding and kinetic energies of Hartree–Fock orbitals from PySCF 2.15.1. Those are in def2-TZVP. The level with the largest share (100%) of the orbital that ωB97X-D3(BJ)'s ion lacks is moved to ωB97M-V's vertical ionisation energy, as is any that lies above that, and the others keep Hartree–Fock's energies, which are often too deep. The rates depend strongly on those levels, so they're rougher than the peak. It's the total over all the ions that a collision gives, but leaves out excitation followed by autoionisation. Orbitals of like energies are listed together.", "on_G₀W₀'s_levels": "The same sum, on ωB97X-D3(BJ)'s orbitals in that basis, with their binding energies from PySCF's G₀W₀ (density-fitted, by analytic continuation), and with no level moved. Each estimates a band of the photoelectron spectrum, without spin–orbit coupling, though beyond about 20 eV a real band often breaks up into satellites. Levels that DFT puts deeper than 40 eV only keep DFT's energies, and are marked so. A level's make-up is Löwdin's, in the free atoms' orbitals. Each spin has levels of its own, which only roughly stand for the ion's multiplets.", "dipole_and_polarisability": "ωB97M-V without its VV10 term, in PySCF, with all electrons in x2c-TZVPPall and diffuse functions. The polarisability is the electronic part alone, from the dipole in small static fields."}, "checks_against_measurements": ["On 13 measured peak cross sections of main-group molecules (etchants, CO2 and halides of Si, Ga, Ge and Sn), BEB on Hartree–Fock's levels is off by a mean of 1.54 Å² (20.6%), and it misses the limits that were set beforehand (20% in values, 50% in their differences, and 85% of those with the right sign). Its mean signed error is -9.8%, and its largest is 3.71 Å². Its differences between related molecules are 38% off, and 10 of the 11 that are clearly not zero have the right sign. On those 13, BEB on G₀W₀'s levels is off by 22.7%, and misses the limits too. On 7 more (alcohols, oxides of nitrogen and C2H2), which are too few to judge, the two are off by 12.5% and 20.6%, or 16.1% and 19.5% with a rough value for SiMe4.", "The rates, and the cross sections away from the peak, aren't checked.", "On 240 measured photoelectron bands up to 20 eV, of 50 small closed-shell molecules with no metal (matched in order), G₀W₀ is off by a mean of 0.24 eV (1.6%) and at most 1.0 eV, which passes the limit of 3% that was set beforehand. On 58 measured first bands of closed shells, many with heavy atoms, G₀W₀ is off by a mean of 0.15 eV (1.3%) and at most 0.5 eV, which passes the limit of 3% that was set beforehand. Radicals' aren't checked.", "On 16 measured polarisabilities (of hydrides, halides, three metallocenes and OsO4), ωB97M-V is off by a mean of 0.31 Å³ (3.6%), which passes the limit of 6% that was set beforehand, as do its trends. It had no case like this one, so this counts as unchecked."], "vertical_ionisation_energy_eV": {"ωB97M-V": 5.84, "PBE0-D3(BJ)": 6.17, "r²SCAN-D4": 6.26, "B2GP-PLYP-D3(BJ)": 5.99, "CCSD(T)": 5.86}, "Hartree–Fock_orbitals_[binding_eV,kinetic_eV,electrons]": [[6.5, 19.4, 1, "moved to the ionisation energy"], [8.3, 26.2, 1], [9.9, 30.4, 1], [17.5, 38.9, 1], [18.2, 36.8, 1], [20.0, 36.5, 4], [34.1, 49.6, 2], [206.8, 297.2, 2], [425.9, 601.9, 2]], "BEB_cross_section_Å²": {"8 eV": 0.706, "10 eV": 1.46, "12 eV": 2.23, "15 eV": 3.12, "20 eV": 4.1, "30 eV": 5.53, "50 eV": 6.39, "70 eV": 6.34, "100 eV": 5.89, "200 eV": 4.42, "500 eV": 2.5, "1000 eV": 1.5}, "its_peak": {"eV": 57, "Å²": 6.42}, "BEB_rate_coefficient_for_Maxwellian_electrons_m³_per_s": {"kT = 2 eV": {"value": 1.7e-15, "with_the_methods'_highest_and_lowest_ionisation_energies": [1.3e-15, 1.7e-15]}, "kT = 3 eV": {"value": 6.5e-15, "with_the_methods'_highest_and_lowest_ionisation_energies": [5.4e-15, 6.5e-15]}, "kT = 5 eV": {"value": 2.2e-14, "with_the_methods'_highest_and_lowest_ionisation_energies": [2e-14, 2.2e-14]}, "kT = 10 eV": {"value": 6.9e-14, "with_the_methods'_highest_and_lowest_ionisation_energies": [6.4e-14, 6.9e-14]}}, "on_G₀W₀'s_levels": {"G₀W₀_levels_[binding_eV,kinetic_eV,electrons,make-up]": [[6.0, 19.8, 1, "94% B 2p"], [8.1, 28.9, 1, "68% B 2s"], [9.2, 31.5, 1, "65% B 2s"], [16.5, 38.4, 2, "70% N 2p, 20% B 2s"], [19.1, 37.2, 4, "67% N 2p, 30% H 1s"], [30.4, 50.4, 2, "60% N 2s, 32% H 1s"], [186.6, 296.6, 2, "100% B 1s", "DFT's"], [394.6, 601.4, 2, "100% N 1s", "DFT's"]], "BEB_cross_section_Å²": {"8 eV": 0.599, "10 eV": 1.4, "12 eV": 2.18, "15 eV": 3.06, "20 eV": 4.15, "30 eV": 5.66, "50 eV": 6.6, "70 eV": 6.58, "100 eV": 6.12, "200 eV": 4.6, "500 eV": 2.61, "1000 eV": 1.56}, "its_peak": {"eV": 58, "Å²": 6.65}, "BEB_rate_coefficient_for_Maxwellian_electrons_m³_per_s": {"kT = 2 eV": 1.6e-15, "kT = 3 eV": 6.2e-15, "kT = 5 eV": 2.2e-14, "kT = 10 eV": 7e-14}, "agreement": "Its first level, at 6.02 eV, is 3% above ωB97M-V's vertical ionisation energy. Its peak is 4% above that on Hartree–Fock's levels, and its rate at kT = 3 eV is 5% below theirs."}, "in_ωB97M-V": {"dipole_moment_D": 6.08, "mean_polarisability_Å³": 7.28}, "atoms_in_ωB97X-D3(BJ)_Å": "B 0.000 0.000 0.000; N 0.833 -0.995 -1.134; H 0.651 -1.991 -1.017; H 1.838 -0.831 -1.166; H 0.442 -0.711 -2.034", "run_times": ["ωB97X-D3(BJ) relaxations of a neutral species, with its vibrations, and its single points in four functionals and with spin–orbit coupling, and its ions at that structure, its Hartree–Fock orbitals and its dipole in small fields, in PySCF (5 atoms): 129 s on 4 vCPUs (AMD EPYC).", "ωB97X-D3(BJ) single points of a neutral and its cation, with the neutral's Hartree–Fock orbitals and G0W0 levels, in PySCF (5 atoms): 9 s on 4 vCPUs (AMD EPYC)."]}